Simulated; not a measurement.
{"formula": "Mg30FeNbO32", "space_group": "P4/mmm", "property": "magnetic ground state among collinear orders", "method": {"name": "r²SCAN+U (U = 2.5 eV on Fe)", "program": "dft", "known_error": "On oxides and halides with a U in our tests, it told rightly whether a magnet has a net moment or is an antiferromagnet in 158 of 184, missed measured ordered moments by 0.3 μB on average, and gave an order to 10 of 11 that really have none. Its competing phases and elements may have used any of our builds. Put on one zero, their energies agreed within 0.13 meV per atom in nine of ten, but about one magnetic run in fifty ended in another state."}, "notes": ["The moments are spins alone, and a site's is that within a sphere whose radius is about 0.4 of its atom's shortest bond. That holds only a third to three quarters of a 4d or 5d ion's spin.", "A label such as O1 counts that element's sites, in the structure's order."], "caution": "Some of these results are doubtful; see the notes after them.", "values": {"magnetic_order": "ferrimagnetic", "kind_of_order_is_decided_in_this_method": false, "net_moment_μB_per_formula_unit": 1.0, "magnetisation_T": 0.019, "site_moments_μB": {"Fe": 3.45, "Nb": -1.43, "O1": 0.03, "O2": -0.04, "O5": 0.04, "O7": -0.04}, "list_of_orders": [{"order": "spins opposed in all of the Fe–Nb pairs at 5.98 Å and all of the Fe–Fe pairs at 8.46 Å", "energy_meV_per_magnetic_atom": -3.7}, {"order": "the ground state's order (spins opposed in all of the Fe–Nb pairs at 5.98 Å and none of the Fe–Fe pairs at 8.46 Å)", "energy_meV_per_magnetic_atom": -3.6}, {"order": "spins opposed in half of the Fe–Nb pairs at 5.98 Å and none of the Fe–Fe pairs at 8.46 Å", "energy_meV_per_magnetic_atom": -2.3}, {"order": "parallel spins", "energy_meV_per_magnetic_atom": 0}]}, "structure": {"cell": {"a": 8.452, "c": 8.464}, "sites": [["Mg", "1a", 0, 0, 0], ["Mg", "1c", 0.5, 0.5, 0], ["Mg", "2e", 0, 0.5, 0.5], ["Mg", "2f", 0, 0.5, 0], ["Mg", "4j", 0.2498, 0.2498, 0], ["Mg", "4k", 0.2486, 0.2486, 0.5], ["Mg", "8s", 0.2497, 0, 0.2492], ["Mg", "8t", 0.2479, 0.5, 0.2479], ["Fe", "1b", 0, 0, 0.5], ["Nb", "1d", 0.5, 0.5, 0.5], ["O", "2g", 0, 0, 0.243], ["O", "2h", 0.5, 0.5, 0.2376], ["O", "4i", 0, 0.5, 0.2481], ["O", "4l", 0.2505, 0, 0], ["O", "4m", 0.252, 0, 0.5], ["O", "4n", 0.2486, 0.5, 0], ["O", "4o", 0.2378, 0.5, 0.5], ["O", "8r", 0.25, 0.25, 0.2505]], "relaxed_in": "r²SCAN+U (U = 2.5 eV on Fe)", "starting_structure": "a calculated one from the Alexandria database"}, "ground_state": {"method": "r²SCAN+U", "program": "dft", "energy_above_hull_meV_per_atom": 70}, "notes_on_the_results": {"notes": ["By their coarse meshes of k-points, the list's energies can be several meV off.", "The lowest calculated mixture of competing phases rests on the fitted energy of Fe, with which that metal's compounds are usually off by 0.1 eV for each of its atoms, and seldom by over 0.3. Alloys and other metal-rich compounds of Fe are left out in r²SCAN+U, and one of them might lower the mixture.", "The magnetic order is undecided, since the lowest states are too close to rank with confidence. One of them has opposed spins and no net moment, and the values are for another. Spins are opposed in all of the Fe–Nb pairs at 5.98 Å and in none of the Fe–Fe pairs at 8.46 Å.", "This is the lowest state found from seven collinear starts. The list's distances and energies, per Fe or Nb atom, are from rougher runs with fewer k-points, on the structure relaxed from parallel spins. With the two compared states relaxed and with the full k-points, this state lies 3.7 meV per Fe or Nb atom below parallel spins. The list leaves out further states, from −1.9 up.", "The electrons with a U may settle in several states, and this is the lowest that a search found in this cell. The orbitals with a U have less symmetry than the starting structure, and the atoms were free to follow.", "The crystal has moments on Nb, which has no U, and in our tests on such compounds the gap in r²SCAN+U was typically a third of HSE06's."]}}